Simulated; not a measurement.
{"formula": "CuAlI2Cl2", "space_group": "C2", "property": "band gap", "method": {"name": "HSE06, without phonons or spin–orbit coupling, but for the values that name the coupling", "program": "dft"}, "notes": ["The change that spin–orbit coupling makes to the gap is from HSE06 made self-consistent with it.", "Coordinates of k are in the reciprocal axes of the conventional cell.", "The remaining notes are on the crystal's structure and ground state.", "r²SCAN binds monovalent Cu in halides too weakly against divalent Cu and the metal, by 0.3 to 0.5 eV for each Cu atom in our tests against measurement. So it makes the real CuCl, CuBr and CuI unstable, and halides with less Cu too stable."], "values": {"band_gap_eV": 4.14, "gap_type": "indirect", "valence_top_at": "zone-boundary point k = (1, 0, −0.5)", "conduction_bottom_at": "Γ", "least_direct_gap_eV": 4.21, "least_direct_gap_at": "Γ", "band_gap_with_spin_orbit_eV": 4.03, "least_direct_gap_with_spin_orbit_eV": 4.11}, "structure": {"cell": {"a": 8.417, "b": 10.485, "c": 5.747, "beta": 133.58}, "sites": [["Cu", "2a", 0, 0, 0], ["Al", "2b", 0, 0.2363, 0.5], ["I", "4c", 0.2449, 0.3712, 1.0067], ["Cl", "4c", 0.2028, 0.123, 0.4744]], "relaxed_in": "r²SCAN+rVV10", "starting_structure": "a calculated one from the Open Quantum Materials Database"}, "ground_state": {"method": "r²SCAN+rVV10", "program": "dft", "energy_above_hull_meV_per_atom": 69, "band_gap_eV": 3.11, "band_gap_with_spin_orbit_eV": 3.07, "magnetic_order": "none"}, "notes_on_the_results": {"on_the_method": {"known_error": "In our tests on ten ionic halides to which it gave 4 to 6 eV, HSE06 was 1.1 to 2.6 eV narrower than the measured band gap."}}, "run_times": {"this_property": ["HSE06 single point with band energies, 2 runs (6 atoms): 9 s (3×3×3 k-mesh, bands at 1 k-point) and 26 s (36 k-points, bands at 4 k-points) on 16 vCPUs (Intel Xeon).", "HSE06+SOC single point with band energies (6 atoms, 3×3×3 k-mesh, bands at 1 k-point): 89 s on 16 vCPUs (Intel Xeon).", "Together these used 33 vCPU-minutes."]}}